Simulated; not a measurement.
{"formula": "Ca2TiVO6", "space_group": "P2_1/m", "property": "magnetic ordering temperature, exchange couplings and magnons", "method": {"name": "r²SCAN+U (U = 1.4 eV on Ti and 1 eV on V) fit to collinear orders' energies, with a classical Monte Carlo", "program": "The DFT code and UppASD 6.0.2", "known_error": "On oxides and fluorides with a U it was mostly too low, and came within a quarter of the measured ordering temperature for 7 of 9 in our first test but only 1 of 11 in a second, where it gave 0.1 to 2 times the measured one, and it was far too high for a ferromagnetic iodide."}, "notes": ["These values belong to the calculated collinear order, which may well not be the real one, and another order would have others.", "The couplings are from the energies of collinear orders, with the relaxed crystal held. 17 runs were made, in cells of up to 40 atoms. The k-meshes have 45 to 90 points.", "The model leaves out anisotropy, which can hold a collinear order against a small gain.", "The Curie–Weiss temperature is much rougher than an ordering temperature, and can have the wrong sign where couplings compete.", "A coupling's neighbours are the number of such pairs that an atom of its first site has, on average.", "With the same couplings, quantum spins S would have mean-field and Curie–Weiss temperatures (S + 1)/S times as large as these classical ones.", "With a U the couplings and magnons may still be too strong. Classical spins order too low, which can hide that in the temperature.", "The remaining notes are on the crystal's structure and ground state.", "r²SCAN+U can choose the wrong magnetic order, or give one to a crystal that really has none.", "A U can give moments to a compound with one d electron that really has none, as it does the metal SrVO₃, and VO₂, whose ions really pair."], "caution": "Some of these results are doubtful; see the notes after them.", "values": {"neel_temperature_K": null, "mean_field_temperature_K": null, "curie_weiss_temperature_K": -45, "model_keeps_the_order": false, "magnon_bandwidth_meV": null, "mean_spins_with_what_they_induce_μB": {"V": 1.0}, "chief_couplings": [{"pair": "V–V", "distance_Å": 3.81, "neighbours": 2, "spins": "opposed", "J_meV": -6.55}, {"pair": "V–V", "distance_Å": 5.32, "neighbours": 2, "spins": "parallel", "J_meV": 0.41}, {"pair": "V–V", "distance_Å": 5.42, "neighbours": 2, "spins": "parallel", "J_meV": 0.44}, {"pair": "V–V", "distance_Å": 6.54, "neighbours": 4, "spins": "opposed", "J_meV": -0.05}, {"pair": "V–V", "distance_Å": 7.53, "neighbours": 2, "spins": "parallel", "J_meV": -0.51}, {"pair": "V–V", "distance_Å": 7.62, "neighbours": 2, "spins": "parallel", "J_meV": 0.49}]}, "structure": {"cell": {"a": 5.316, "b": 7.618, "c": 5.424, "beta": 90.95}, "sites": [["Ca", "2e", 0.0092, 0.25, 0.5408], ["Ca", "2e", 0.4949, 0.25, 0.0423], ["Ti", "2a", 0, 0, 0], ["V", "2d", 0.5, 0, 0.5], ["O", "2e", 0.5736, 0.25, 0.4828], ["O", "2e", 0.9264, 0.25, 0.9787], ["O", "4f", 0.2167, 0.04, 0.2948], ["O", "4f", 0.2884, 0.0372, 0.7915]], "relaxed_in": "r²SCAN+U (U = 1.4 eV on Ti and 1 eV on V)", "starting_structure": "a calculated one from the Open Quantum Materials Database"}, "ground_state": {"method": "r²SCAN+U", "program": "dft", "energy_above_hull_meV_per_atom": 10, "magnetic_order": "antiferromagnetic"}, "notes_on_the_results": {"notes": ["They are fitted to E = −Σ J e·e over pairs of unit vectors, so a positive J favours parallel spins. There are 7 couplings, out to 7.6 Å, which take in those of longer bonds. Of the couplings, 1 is too small to tell from none, and taken as none. The fit misses the energies by 0.13 meV per spin, where those energies span 15 meV per spin.", "All of one atom's couplings add up to: V +15.0 meV. In such a sum each counts as positive where it favours this order. In the model, parallel spins lie 13 meV per spin above this order, with the structure held.", "Cooled in UppASD, the model ends in a spiral or canted state, 0.29 meV per spin below this order. That gain is 3.7% of the cooled state's energy. In that state the V–V pairs at 5.42 Å that are parallel in this order have a mean cosine of +0.31, and the V–V pairs at 7.53 Å that are parallel in this order have a mean cosine of −0.55.", "In a classical Monte Carlo (UppASD) the cooled state orders at 21 K, against 60 K in mean field. Since that state isn't the collinear order that was calculated, neither of its temperatures is given as a value."]}, "run_times": {"this_property": ["r²SCAN+U single point, 17 runs (spin-polarised): from 15 s (20 atoms, 90 k-points) to 61 s (40 atoms, 54 k-points) on 16 vCPUs (AMD EPYC), summing to 10 min.", "UppASD, classical Heisenberg Monte Carlo temperature scan with the model's ground state (2 spins and 14 couplings per cell, supercells of some thousands of spins): 65 s on 16 vCPUs (AMD EPYC).", "Together these used 3.0 vCPU-hours."]}}